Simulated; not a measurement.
{"formula": "Li2Nb4O11", "space_group": "C2/m", "property": "band gap", "method": {"name": "HSE06, without phonons or spin–orbit coupling, but for the values that name the coupling", "program": "dft"}, "notes": ["Coordinates of k are in the reciprocal axes of the conventional cell."], "structure": {"cell": {"a": 15.499, "b": 3.735, "c": 9.365, "beta": 124.78}, "sites": [["Li", "4i", 0.0991, 0, 0.7317], ["Nb", "4i", 0.1509, 0, 0.1342], ["Nb", "4i", 0.3667, 0, 0.57], ["O", "2a", 0, 0, 0], ["O", "4i", 0.1688, 0, 0.4166], ["O", "4i", 0.1685, 0, 0.9676], ["O", "4i", 0.3127, 0, 0.3338], ["O", "4i", 0.348, 0, 0.788], ["O", "4i", 0.4966, 0, 0.3301]], "relaxed_in": "r²SCAN+rVV10", "starting_structure": "a calculated one from the Materials Project"}, "values": {"band_gap_eV": 4.19, "gap_type": "direct", "valence_top_at": "zone-boundary point k = (0, 0, 0.5)", "conduction_bottom_at": "zone-boundary point k = (0, 0, 0.5)", "least_direct_gap_eV": 4.19, "band_gap_with_spin_orbit_eV": 4.19}, "ground_state": {"method": "r²SCAN+rVV10", "program": "dft", "energy_above_hull_meV_per_atom": 111, "band_gap_eV": 3.14, "magnetic_order": "none"}, "notes_on_the_results": {"notes": ["Spin–orbit coupling doesn't change the gap in r²SCAN on this structure, and so is taken not to change HSE06's.", "The remaining notes are on the crystal's structure and ground state.", "Another structure of this formula, one from the Materials Project in space group C2/c, lies 56 meV per atom below the crystal."], "on_the_method": {"known_error": "In our tests on 35 oxides of early transition metals to which it gave over 4 eV, HSE06's gap was always wider than the measured one, mostly an edge of absorption, by 1.0 eV on average."}}, "run_times": {"this_property": ["HSE06 single point with band energies (17 atoms, 24 k-points, bands at 1 k-point): 18 s on 16 vCPUs (AMD EPYC).", "r²SCAN single point (17 atoms, 40 k-points): 8 s on 4 vCPUs (AMD EPYC).", "r²SCAN single point (17 atoms, 160 k-points): 11 s on 16 vCPUs (AMD EPYC).", "r²SCAN single point with band energies (17 atoms, 40 k-points, bands at 105 k-points): 10 s on 16 vCPUs (AMD EPYC).", "r²SCAN single point with band energies (17 atoms, 40 k-points, bands at 31 k-points): 13 s on 4 vCPUs (AMD EPYC).", "r²SCAN+SOC single point with band energies (17 atoms, 40 k-points, with a search for the band edges over many further k-points): 19 s on 16 vCPUs (AMD EPYC).", "Together these used 17 vCPU-minutes.", "Of these, the runs added for a study of the band edges with spin–orbit coupling (methods run: r²SCAN, r²SCAN+SOC) used 12 vCPU-minutes.", "A calculation may also rest on runs that weren't added for it."]}}